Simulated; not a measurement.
{"formula": "SrCaZr2O6", "space_group": "Cmmm", "property": "Bader charges", "method": {"name": "r²SCAN, with Bader's analysis of the density", "program": "our DFT code", "known_error": "In our tests on over 100 crystals, our DFT code's and VASP's mean charges of an element differed by 0.01 e in the median, and by about 0.3 e at most, in perchlorates, where our DFT code's match a calculation with all the electrons."}, "notes": ["A Bader charge is not an oxidation state: in a salt it's usually smaller, and in an alloy it also counts how the atoms share the space.", "Our own script averages the atoms' charges, and gives any maximum of the density on a bond between two like atoms of a non-metal or metalloid to those atoms.", "The remaining notes are on the crystal's structure and ground state.", "The gap in r²SCAN is typically 20 to 30% too narrow, by our tests."], "values": {"mean_charges_e": {"Sr": 1.62, "Ca": 1.64, "Zr": 2.65, "O": -1.43}, "mean_basin_volumes_Å3": {"Sr": 16.4, "Ca": 13.1, "Zr": 9.8, "O": 14.5}}, "structure": {"cell": {"a": 8.048, "b": 8.118, "c": 4.16}, "sites": [["Sr", "2a", 0, 0, 0], ["Ca", "2b", 0.5, 0, 0], ["Zr", "4f", 0.25, 0.25, 0.5], ["O", "4e", 0.25, 0.25, 0], ["O", "4h", 0.3187, 0, 0.5], ["O", "4j", 0, 0.1853, 0.5]], "relaxed_in": "r²SCAN", "starting_structure": "a calculated one from the Alexandria database"}, "ground_state": {"method": "r²SCAN", "program": "our DFT code", "energy_above_hull_meV_per_atom": 56, "magnetic_order": "none"}, "run_times": {"this_property": ["Our DFT code, r²SCAN single point with Bader charges (10 atoms, 300 k-points): 15 s on 4 vCPUs (AMD EPYC)."]}}